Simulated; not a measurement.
{"property": "capture of carriers at a defect's level", "host": "Hf₀.₅Zr₀.₅O₂ in hafnia's polar orthorhombic form, with Hf and Zr in alternate (001) planes", "formula": "HfZrO4", "space_group": "Pc", "defect": "Ga on a site of Hf", "symbol": "Ga_Hf", "level": "(0/-1)", "series": ["Capture at the levels of Ga_Hf in Hf₀.₅Zr₀.₅O₂ in hafnia's polar orthorhombic form, with Hf and Zr in alternate (001) planes", "Capture at the (0/-1) level of Ga_Hf in Hf₀.₅Zr₀.₅O₂ in hafnia's polar orthorhombic form, with Hf and Zr in alternate (001) planes, alone and with a neighbouring defect", "Capture at the (0/-1) level of defects on a site of Hf in Hf₀.₅Zr₀.₅O₂ in hafnia's polar orthorhombic form, with Hf and Zr in alternate (001) planes", "Capture at the (0/-1) level of Ga on a cation's site, in several hosts"], "method": "Every value is calculated by DFT, and not measured, in our plane-wave PAW DFT code. Each is under its method's name: the screened hybrid HSE06; DD-r²SCAN, which is r²SCAN with a share of 1/ε∞ = 0.205 of unscreened exact exchange; the middle-range hybrid HISS; or plain r²SCAN, whose gap is too narrow. The cell has 144 sites, on r²SCAN's lattice, with one mean-value k-point and smooth cutoffs centred on 510 eV (HSE06 and HISS) and 540 eV (DD-r²SCAN and r²SCAN). Each charge's start came from a search of many sites, shapes and spins in r²SCAN and HSE06, on an earlier build. HSE06 relaxed those starts. To find two states that a downhill path joins, one charge's structure is then given the other charge and relaxed. Each method relaxed both states at those spins, and followed each along the line through the minima, with closed shells kept unpolarised. Lower electronic states were searched for at both minima's structures, and not at the other points. The points take a looser SCF tolerance than the default, which moved a test's energy by under 0.2 meV. Where the carrier leaves its orbital on the defect, the difference of the two curves is extended as a straight line. Levels have Kumagai and Oba's correction (Phys. Rev. B 89, 195205), and count from that method's own band edges. The ions beyond the cell are added, as a second vibration that a point charge displaces, to the relaxation energies, Huang–Rhys factors, light, barriers and cross-sections. Cross-sections follow Alkauskas, Yan and Van de Walle (Phys. Rev. B 90, 075202), on each method's anharmonic curves. All take HSE06's electron–phonon coupling with the bands within 26 meV of the edge, uncorrected for the cell's charge, and a point charge's Sommerfeld factor at HSE06's harmonic mean mass. That analysis is by our own code. There is no spin–orbit coupling, dispersion term, vibrational entropy or narrowing of the gap by vibrations.", "lab_check": {"result": "This kind missed most of the marks that were set before it was compared with measurements. Only its levels passed. The figures are HSE06's, mostly for Si, Ge and GaN, and no gate oxide or silicon nitride was checked.", "levels": "Passed in HSE06 and DD-r²SCAN, and missed in the other two. 55 of 57 were found, and missed by 0.13 eV on average (10% of the gap), and by up to 0.67. DD-r²SCAN's missed by 0.13, HISS's by 0.18 and r²SCAN's by 0.28. Differences within a host missed by 0.14 eV, which is 90% of their mean size, though those over 0.2 eV had the right sign in 93% of pairs. The only three in oxides (Ga₂O₃ and ZnO) were all about 0.4 eV too shallow (34 to 71% of their depth). HSE06's gaps of GaN and AlN are 8% too narrow, and the other hybrids' 5 to 16% too wide. Oxides' gaps may be further off.", "relaxation_energies": "Missed. 20 were too large by 0.17 eV on average (53% of the measured mean), as an offset and not a factor, and the other hybrids' were larger still. In GaN about 0.07 eV of that comes from how the measured ones are defined. Changes within a host were good to 28%, and those over 0.1 eV had the right sign in 96% of pairs. Ten phonon energies were 37% too low, largely as they leave out the ions beyond the cell.", "light": "Missed. All 16 energies were too low, by 0.45 eV on average (17%; DD-r²SCAN's missed by 12% and HISS's by 11%) and by up to 1.3 in ZnO, though changes over 0.2 eV within a host all had the right sign. Ten widths in GaN were within 11% on average, but their order was unreliable.", "cross_sections": "Missed badly. 30 of 44 got a value. The 16 that release under three times their relaxation energy were off by a median factor of 10, and by up to 10⁵. The other 14 were off by a median factor of about 6,000, and by up to 10¹⁰ or more, nearly all too low, as were all 7 at attractive centres.", "barriers": "Missed. The cross-sections' own had a value for only 11, which missed by 0.02 eV on average, or as much as their size. Of the 16 classical barriers on the curves, 8 were under 0.1 eV, and the rest were 0.12 to 2.3 eV. So a high barrier or a small cross-section here doesn't show that the real capture is slow."}, "known_error": "A random sample, of 69 levels of 25 defects, was repeated in HSE06 in a cell about twice as large, at one k-point. In gaps over 2 eV the levels moved by 0.3% of the gap on average, the relaxation energies by 1.5% of their mean and the barriers by 5% of theirs. In narrower gaps those were 1.3%, 7% and 27%, the last mostly in a few cases. Cross-sections typically moved under twofold, but at worst by over 10⁵ (in Ge). By the later, fuller set of those repeats, about one in nine distances between the minima, and one in seven Huang–Rhys factors, moved by 10% or more. Searching 26 crossings in all coordinates changed their barriers by about 20% of their mean, and lowered 5 by over 0.1 eV. In a small cell, VASP's HSE06 repeated 172 sums of the two relaxation energies to 0.3% of their mean in the wider gaps, and to 0.5% in the narrower. In one more it ended in another electronic state, and was 55% higher. A barrier that rests on an extended curve is rough. Searching 61 defects again, with three times the random moves, found a lower state at 7 of their 183 stable charges (4%).", "definitions": "Q is the mass-weighted distance along the straight line from the higher charge's minimum (x = 0) to the lower's (x = 1). A charge's relaxation energy is its energy at the other's structure above its own minimum. Its phonon energy is from the cell's curvature along Q about that minimum, and its Huang–Rhys factor counts the phonons in its relaxation. A barrier on the curves is the least classical energy at which the two states meet, with the carrier at its band's edge. Tunnelling or a crossing off the line can make a real activation energy far lower, and a repulsive centre's field adds to it. Marcus's is (released − λ)²/4λ, for the mean relaxation energy λ, where the two are within twofold. A capture is inverted if it releases more than the final charge's relaxation energy. Light's energies are vertical ones, between the level and that band's edge. They're given where they lie in the gap and both charges keep the carrier on the defect, and don't show that it glows. A width is at half height, for a Gaussian. It takes one vibration along the line for all those in the cell, and so is narrower than they would give wherever soft and stiff ones both take part. A cross-section is for direct capture by many phonons alone, into one final structure, and is the coefficient over √(3kT/m), with the density-of-states mass. It leaves out capture through excited or hydrogen-like states, other vibrations, Auger capture and light, so a real one can be far larger. The carrier is taken to be in its band, though many oxides trap holes by themselves. A host's atom between the sites, with an empty site beside it, has sometimes just swung aside by about 1 Å, with its bonds whole. A small v is a vacancy.", "notes_with_values_in_HSE06_unless_they_name_another_method": ["In this host HSE06 traps a hole with no defect, about 0.35 eV from its band's edge. So a defect binds one only by as much as its level is deeper than that.", "Some of these results are doubtful; see the notes after them."], "band_gap_eV": {"HSE06": 5.62, "DD-r²SCAN": 6.33, "HISS": 6.49, "r²SCAN": 4.47}, "level_above_valence_band_eV": {"HSE06": 0.87, "DD-r²SCAN": 1.31, "HISS": 1.43, "r²SCAN": 0.23}, "distance_between_the_minima_u½Å": {"HSE06": 3.19, "DD-r²SCAN": 3.3, "HISS": 3.44, "r²SCAN": 2.57}, "longest_move_of_an_atom_Å": {"HSE06": 0.21, "DD-r²SCAN": 0.22, "HISS": 0.25, "r²SCAN": 0.17}, "part_of_each_relaxation_energy_from_ions_beyond_the_cell_eV": 0.29, "states": [{"charge": 0, "net_spin_μB": 1, "structure_in_HSE06": "One Ga lies on a 7-fold site of Hf, with 6 O at 1.98 to 2.05 Å.", "relaxation_is_a_rough_one_from_an_extended_curve_in": "HSE06, DD-r²SCAN and r²SCAN", "relaxation_energy_eV": {"HSE06": 1.17, "DD-r²SCAN": 1.32, "HISS": 1.48, "r²SCAN": 0.77}, "phonon_energy_meV": {"HSE06": 28, "DD-r²SCAN": 29, "HISS": 29, "r²SCAN": 26}, "Huang_Rhys_factor": {"HSE06": 35.0, "DD-r²SCAN": 39.0, "HISS": 44.0, "r²SCAN": 22.0}}, {"charge": -1, "net_spin_μB": 0, "structure_in_HSE06": "One Ga lies on a 7-fold site of Hf, with 6 O at 1.94 to 2.25 Å.", "relaxation_energy_eV": {"HSE06": 1.4, "DD-r²SCAN": 1.46, "HISS": 1.55, "r²SCAN": 1.12}, "phonon_energy_meV": {"HSE06": 32, "DD-r²SCAN": 32, "HISS": 32, "r²SCAN": 34}, "Huang_Rhys_factor": {"HSE06": 38.0, "DD-r²SCAN": 40.0, "HISS": 43.0, "r²SCAN": 28.0}}], "electron_capture": {"reaction": "Ga_Hf(0) + e⁻ → Ga_Hf(-1)", "centre": "neutral", "energy_released_eV": {"HSE06": 4.74, "DD-r²SCAN": 5.03, "HISS": 5.06, "r²SCAN": 4.24}, "barrier_on_the_curves_eV": {"DD-r²SCAN": "over 2.5", "HISS": "over 2.5"}, "Marcus's_barrier_eV": {"HSE06": 2.34, "DD-r²SCAN": 2.38, "HISS": 2.08, "r²SCAN": "over 2.5"}, "emitted_light_eV": {"HSE06": 3.35, "DD-r²SCAN": 3.57, "HISS": 3.51, "r²SCAN": 3.12}, "its_width_at_0_K_eV": {"HSE06": 0.56, "DD-r²SCAN": 0.56, "HISS": 0.57, "r²SCAN": 0.55}, "doubts_on_the_cross_section": "In HSE06 the capture releases over three times its relaxation energy, where one vibration gives far too little, and other routes usually take over.", "direct_multiphonon_cross_section_at_300_K_cm²": {"HSE06": "under 1e-24", "DD-r²SCAN": "under 1e-24", "HISS": "under 1e-24", "r²SCAN": "under 1e-24"}, "in_HSE06": {"coupling_eV_per_u½Å": 0.01, "coupling_taken_at": "Ga_Hf(0)", "Sommerfeld_factor_at_300_K": 1.0}}, "hole_capture": {"reaction": "Ga_Hf(-1) + h⁺ → Ga_Hf(0)", "centre": "attractive", "energy_released_eV": {"HSE06": 0.87, "DD-r²SCAN": 1.31, "HISS": 1.43, "r²SCAN": 0.23}, "barrier_rests_on_an_extended_curve_in": "HSE06, DD-r²SCAN and r²SCAN", "barrier_on_the_curves_eV": {"HSE06": 0.02, "DD-r²SCAN": 0.0, "HISS": 0.0}, "Marcus's_barrier_eV": {"HSE06": 0.03, "DD-r²SCAN": 0.0, "HISS": 0.0, "r²SCAN": 0.14}, "absorbed_light_that_frees_the_carrier_eV": {"HSE06": 2.27, "DD-r²SCAN": 2.76, "HISS": 2.98, "r²SCAN": 1.35}, "doubts_on_the_cross_section": "A value over 1.7e-14 cm² passes what s-wave scattering allows at 300 K, so it only shows that the capture is very fast.", "direct_multiphonon_cross_section_at_300_K_cm²": {"HSE06": 1.5e-13, "DD-r²SCAN": 3.5e-13, "HISS": 3.6e-13, "r²SCAN": 4.8e-15}, "its_range_among_the_hybrids_in_decades": 0.4, "in_HSE06": {"coupling_eV_per_u½Å": 0.034, "coupling_taken_at": "Ga_Hf(0)", "Sommerfeld_factor_at_300_K": 9.0, "coefficient_at_300_K_cm³_per_s": 1.1e-06, "cross_section_cm²": {"150 K": 2.9e-13, "450 K": 1e-13}, "its_activation_energy_near_300_K_eV": -0.03}}, "agreement_between_methods": {"the_level_lies": {"in the gap's lower half": "HSE06, DD-r²SCAN, HISS and r²SCAN"}, "the_lower_barrier_on_the_curves_is": {"the hole's": "HSE06, DD-r²SCAN, HISS and r²SCAN"}, "the_electron's_capture_is": {"inverted": "HSE06, DD-r²SCAN, HISS and r²SCAN"}, "the_hole's_capture_is": {"not inverted": "HSE06, DD-r²SCAN, HISS and r²SCAN"}, "range_of_λ_among_the_hybrids_as_percent_of_its_mean": 17}, "atoms_in_HSE06": {"orbital_that_takes_the_carrier": "By Löwdin's projections at x = 0.5 and one k-point, which can make like atoms differ, it has 66% on O3 (mostly p), 8% on O8 (mostly p) and 8% on O6 (mostly p), and 3% on the half of the atoms that is furthest from the defect.", "bonds_and_near_distances_that_change_most_Å_from_0_to_-1": ["Hf1–O3 2.365 → 2.151", "Zr1–O3 2.360 → 2.147", "O4–Ga1 2.042 → 2.250", "Zr1–O10 2.211 → 2.340", "O8–Hf2 2.232 → 2.139", "Ga1–O3 2.028 → 1.941"], "columns": "atom | place at x = 0, in Å from the defect's middle | move to x = 1, in Å | moments at x = 0 and 1, in μB | Bader charges likewise", "nearest_atoms": ["Ga1 | 0.00 0.00 0.00 | -0.10 -0.17 -0.08 | 0.01 0.00 | 2.05 2.04", "O1 | 0.35 -1.06 1.63 | 0.00 -0.01 -0.02 | 0.01 0.00 | -1.35 -1.35", "O2 | -1.48 0.93 0.95 | -0.02 -0.03 -0.02 | 0.00 0.00 | -1.36 -1.36", "O3 | -1.05 -1.48 -0.91 | -0.04 -0.14 -0.01 | 0.78 0.00 | -0.84 -1.36", "O4 | 1.12 1.30 1.11 | -0.01 0.00 0.00 | 0.00 0.00 | -1.37 -1.36", "O5 | 0.79 1.27 -1.40 | -0.03 -0.04 0.00 | 0.00 0.00 | -1.38 -1.37", "O6 | 1.47 -1.09 -0.91 | 0.06 -0.01 -0.02 | 0.07 0.00 | -1.33 -1.36", "O7 | -1.93 1.10 -1.60 | -0.02 0.02 -0.01 | 0.01 0.00 | -1.33 -1.33", "O8 | -3.63 -1.07 -0.94 | -0.11 0.02 0.00 | 0.07 0.00 | -1.35 -1.38", "Zr1 | -0.49 -2.75 -2.82 | -0.03 0.07 0.12 | 0.00 0.00 | 2.73 2.74", "Hf1 | -2.88 -2.77 -0.14 | 0.08 0.08 -0.04 | 0.00 0.00 | 2.77 2.77", "O9 | 4.15 -1.71 -0.95 | 0.03 -0.01 0.00 | 0.00 0.00 | -1.38 -1.38", "Hf2 | -5.46 -0.04 -0.19 | -0.02 -0.01 -0.01 | 0.00 0.00 | 2.78 2.77", "O10 | 1.07 -3.74 -4.03 | 0.02 -0.01 0.01 | 0.00 0.00 | -1.39 -1.39"]}, "curves_in_HSE06": {"columns": "x | Q in u½Å | the cell's energy in eV above its own minimum, of Ga_Hf(0) | of Ga_Hf(-1). Brackets mark a point that the curve leaves out, as one charge's electrons are changing their state there or before it, and a dash one that wasn't obtained.", "points": ["-1.57 | -5.01 | 2.623 | 6.736", "-1.17 | -3.73 | 1.413 | 4.840", "-0.78 | -2.47 | 0.607 | 3.296", "-0.38 | -1.22 | 0.145 | 2.048", "0.00 | 0.00 | 0.000 | 1.109", "0.25 | 0.80 | 0.059 | 0.640", "0.50 | 1.59 | 0.234 | 0.292", "0.75 | 2.39 | 0.504 | 0.075", "1.00 | 3.19 | (0.789) | 0.000", "1.34 | 4.28 | (0.962) | 0.154", "1.67 | 5.32 | – | 0.619", "1.99 | 6.34 | – | 1.422", "2.31 | 7.36 | – | 2.625"]}, "host_crystal": {"primitive_cell_Å": ["0.0000 5.0511 0.0000", "-0.0077 0.0000 5.0781", "5.2654 0.0000 -0.0080"], "supercell_matrix": [[-2, 1, -1], [1, -2, -1], [-1, -2, 1]], "nearest_image_Å": 12.5, "means_over_directions_in_r²SCAN": {"optical_permittivity": 4.88, "static_permittivity": 23.6, "mean_longitudinal_optical_phonon_meV": 83}, "masses_of_one_band_and_valley_in_HSE06": {"electron": {"density_of_states": 1.8, "harmonic_mean": 1.8}, "hole": {"density_of_states": 2.5, "harmonic_mean": 1.7}}}, "notes_on_the_results": {"notes_with_values_in_HSE06_unless_they_name_another_method": ["The search for starts, in HSE06 or r²SCAN, met a state well under its own lowest Ga_Hf(0), at this charge or another, in which the host had rearranged further or another defect had formed. That state wasn't taken as a start."]}, "run_times": ["HSE06 relaxation and search for lower electronic states in our DFT code, 3 runs (144 atoms): 27 to 33 s each on one H100.", "HSE06 in our DFT code: both charges' relaxations, the points of both curves, and the searches for lower electronic states (144 atoms): 207 s on one H100.", "HSE06 relaxation of the perfect supercell, and band edges in the primitive cell, in our DFT code (144 atoms): 24 s on one H200.", "HSE06 electron–phonon couplings with the band edges in our DFT code (144 atoms): 139 s on one H100.", "DD-r²SCAN in our DFT code: both charges' relaxations, the points of both curves, and the searches for lower electronic states (144 atoms): 269 s on one H100.", "DD-r²SCAN relaxation of the perfect supercell, and band edges in the primitive cell, in our DFT code (144 atoms): 24 s on one H200.", "HISS in our DFT code: both charges' relaxations, the points of both curves, and the searches for lower electronic states (144 atoms): 315 s on one H100.", "HISS relaxation of the perfect supercell, and band edges in the primitive cell, in our DFT code (144 atoms): 34 s on one H200.", "r²SCAN in our DFT code: both charges' relaxations, the points of both curves, and the searches for lower electronic states (144 atoms): 1,005 s on 32 vCPUs (AMD EPYC 9755).", "r²SCAN relaxation of the perfect supercell, and band edges in the primitive cell, in our DFT code (144 atoms): 17 s on 32 vCPUs (AMD EPYC)."]}